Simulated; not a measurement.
{"formula": "C4H6F4Li2N2O11S4", "space_group": "P-1", "property": "effective masses", "method": {"name": "r²SCAN+rVV10 without spin–orbit coupling or phonons, as the bare bands' conductivity masses, averaged over each edge's carriers at 300 K", "program": "The DFT code and BoltzTraP2 26.3.1"}, "notes": ["A carrier's mass is the harmonic mean over directions.", "The distance to the next band is the least at one k-point, among the states within 0.1 eV of the edge.", "A density-of-states mass gives the effective density of states at 300 K, and can lie under the conductivity mass where a band isn't parabolic.", "Values are capped at 50 mₑ. A heavier mass is only rough, and the interpolation's noise can make it far too light.", "Coordinates of k are in the reciprocal axes of the conventional cell.", "The remaining notes are on the crystal's structure and ground state.", "The gap in r²SCAN+rVV10 is typically 20 to 30% too narrow, by our tests."], "caution": "Some of these results are doubtful; see the notes after them.", "values": {"electron_mass_mₑ": "over 50", "electron_masses_by_direction_mₑ": {"at 17° from a": 41, "at 12° from [1−11]": "over 50", "at 16° from [1−1−1]": "over 50"}, "electron_density_of_states_mass_mₑ": 17, "effective_density_of_conduction_states_at_300_K_per_cm3": 1.7e+21, "conduction_bottom_at": "zone-boundary point k = (0, 0, 0.5)", "distance_to_the_next_conduction_band_eV": 0.0, "hole_mass_mₑ": "over 50", "hole_masses_by_direction_mₑ": {"at 13° from [01−1]": "over 50", "at 11° from the normal to the bc plane": "over 50", "at 12° from [011]": "over 50"}, "hole_density_of_states_mass_mₑ": 24, "effective_density_of_valence_states_at_300_K_per_cm3": 2.9e+21, "valence_top_at": "zone-boundary point k = (0, 0.5, 0)", "distance_to_the_next_valence_band_eV": 0.0}, "structure": {"cell": {"a": 7.267, "b": 9.204, "c": 12.681, "alpha": 77.43, "beta": 77.21, "gamma": 73.43}, "sites": [["Li", "2i", 0.0227, 0.5022, 0.3267], ["Li", "2i", 0.3714, 0.4198, 0.8151], ["C", "2i", 0.0577, 0.8658, 0.6526], ["C", "2i", 0.1735, 0.7224, 0.7085], ["C", "2i", 0.3379, 0.729, 0.7642], ["C", "2i", 0.4852, 0.1226, 0.1934], ["N", "2i", 0.14, 0.7555, 0.0115], ["N", "2i", 0.5022, 0.3201, 0.484], ["H", "2i", 0.0175, 0.0599, 0.2865], ["H", "2i", 0.0461, 0.1583, 0.3868], ["H", "2i", 0.154, 0.9279, 0.5934], ["H", "2i", 0.3463, 0.1868, 0.2328], ["H", "2i", 0.488, 0.8284, 0.893], ["H", "2i", 0.4917, 0.0012, 0.2049], ["S", "2i", 0.0739, 0.2484, 0.9906], ["S", "2i", 0.2254, 0.7234, 0.1192], ["S", "2i", 0.291, 0.2979, 0.5021], ["S", "2i", 0.3822, 0.7103, 0.4184], ["O", "2i", 0.0964, 0.2311, 0.1016], ["O", "2i", 0.1641, 0.6092, 0.2051], ["O", "2i", 0.1505, 0.5943, 0.7162], ["O", "2i", 0.1637, 0.3404, 0.5997], ["O", "2i", 0.1457, 0.365, 0.911], ["O", "2i", 0.2076, 0.6607, 0.4588], ["O", "2i", 0.2213, 0.3484, 0.3999], ["O", "2i", 0.3608, 0.8679, 0.754], ["O", "2i", 0.4292, 0.7163, 0.0908], ["O", "2i", 0.4332, 0.6126, 0.8117], ["O", "2i", 0.5031, 0.3257, 0.6841], ["F", "2i", 0.1328, 0.8783, 0.1678], ["F", "2i", 0.201, 0.0932, 0.9505], ["F", "2i", 0.3251, 0.1175, 0.5207], ["F", "2i", 0.3135, 0.8926, 0.3957]], "relaxed_in": "r²SCAN+rVV10", "starting_structure": "a measured one from the Crystallography Open Database"}, "ground_state": {"method": "r²SCAN+rVV10", "program": "dft", "energy_above_hull_meV_per_atom": 274, "magnetic_order": "none"}, "notes_on_the_results": {"notes": ["Electrons, whose edge lies at the zone-boundary point k = (0, 0, 0.5): 41.4 mₑ at 17° from a, 56 at 12° from [1−11] and 420 at 16° from [1−1−1], with a harmonic mean of 68. Their density-of-states mass, with all bands and valleys, is 16.8 mₑ. At the edge's own wavevector, the next band lies 0.03 eV higher. Among the states within 0.1 eV of the edge, that vertical distance falls to zero.", "The valence band comes within 0.02 eV of its top at the zone-boundary point k = (0, 0, 0.5) too.", "Holes, whose edge lies at the zone-boundary point k = (0, 0.5, 0): 120 mₑ at 13° from [01−1], 310 at 11° from the normal to the bc plane and 570 at 12° from [011], with a harmonic mean of 230. Their band comes within 0.02 eV of that edge at the zone-boundary point k = (0, 0, 0.5), where the gap counts as direct. Their density-of-states mass, with all bands and valleys, is 23.8 mₑ. At the edge's own wavevector, the next band lies 0.03 eV lower. Among the states within 0.1 eV of the edge, that vertical distance falls to zero.", "A check of the slopes at some points suggests that the interpolation makes the electrons about 8% too heavy.", "A check of the slopes at some points suggests that the interpolation makes the holes about 7% too light.", "The remaining notes are on the crystal's structure and ground state.", "The crystal's relaxation moved far from the starting structure.", "Its volume ends 7% smaller than in the measured structure from which it began. The calculation leaves out thermal and zero-point expansion."], "on_the_method": {"known_error": "We have no test on bands as narrow as its electrons' and holes', whose masses depend strongly on the functional, and whose real carriers often hop as small polarons."}}, "run_times": {"this_property": ["r²SCAN+rVV10 single point with band energies, 5 runs (66 atoms, 18 k-points): from 14 s (bands at 1 k-point) to 1.9 min (bands at 320 k-points) on 16 vCPUs (AMD EPYC), summing to 5.0 min.", "BoltzTraP2, band interpolation and Boltzmann transport (66 atoms, 6 bands, 42 irreducible k-points): 3 s on 4 vCPUs (AMD EPYC).", "Together these used 80 vCPU-minutes."]}}